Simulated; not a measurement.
{"material": "amorphous SiO₂/largely crystalline HfO₂ with an oxide layer of 50% Gd and 50% P", "family": "dipole layers between amorphous silica and largely crystalline hafnia", "design": {"dopant": "P", "codopant": "Gd", "share": 50}, "added_cations_1e14_per_cm2": {"Gd": 3.63, "P": 3.63}, "method": "Learned potentials made this structure. NEP89 quenched the two films, and PET-MAD relaxed them, and then, with every mass set to 25 u, melted the middle of the stack at 5000 K, held it at 3200 K for 4.5 ps, cooled it to 1400 K in 9 ps and then to 100 K, and relaxed it. r²SCAN in VASP at 420 eV (PAW, Γ point, dipole correction) then relaxed it for up to 12 steps, towards 0.12 eV/Å. Atoms tagged 0 stayed where the potentials put them, and those tagged 2 moved as one body. A threshold shift is the vacuum step of a blank, which is the same stack with a layer of HfO₂, less this stack's. The learned potential is poor for open 4f shells, so it melted Y in place of Gd, and only the DFT relaxation tells the two apart. There Gd is trivalent, with its 4f electrons held in the core, so their levels are left out of the gap. In trials with P alone, no chain of bonds joined the silica to the hafnia in 3 of 16 cells. The shift of such a cell is that of two separate faces with the oxide between them, and not of a bonded gate stack. Our DFT code has no PAW file of Eu, Gd or Yb with 4f in the core, so VASP calculated these cells. The undoped ones are our DFT code's.", "check_against_measurements": "This method missed its check: for six elements, differences between mean shifts were 0.32 V off, where 0.25 was allowed and predicting no change gives 0.44. That supports a large change's direction, and not its size. The other quantities are unchecked. Measured with Gd alone, in other stacks: about −0.35 V from a cap of unknown dose, though +0.11 V without the gate's silicon overlayer (Caraveo-Frescas et al., Applied Physics Letters, 2012). No measured shift was compared for P.", "limits": "There is no silicon channel, gate metal or fixed charge, and the layer was put at the interface by hand. The potentials have no explicit long-range electrostatics. PET-MAD's energies favour large dipoles more than r²SCAN's do, so it probably exaggerates differences between layers. The slab's free faces can set its gap. The melt's height is fixed by an assumed volume for each oxide, which the added thickness mostly repeats.", "note": "This is one small glass. Its step scatters from glass to glass by 0.6 to 1.2 V, depending on the layer, so only the mean of many is a prediction. A state's shares are of its weight inside VASP's PAW spheres, and another division would give other shares.", "zero_of_the_shifts": "The blank only adds HfO₂ to HfO₂, which should shift nothing, yet its vacuum step lies 0.26 ± 0.05 V from that of the stack with no layer, for an unknown cause. So the zero of these shifts is unsure by about that much, and those from the blank were mostly more negative than the measured ones.", "threshold_shift_of_all_cells_V": {"mean": -0.364, "standard_error": 0.089, "cells": 127, "mean_from_the_stack_with_no_layer": -0.092}, "r2SCAN": {"vacuum_step_hafnia_less_silica_eV": -1.537, "slab_gap_eV": 3.954, "highest_filled_state_shares": {"O": 0.82, "Si": 0.0, "Hf": 0.1, "Gd": 0.07, "P": 0.0}, "lowest_empty_state_shares": {"O": 0.14, "Si": 0.0, "Hf": 0.86, "Gd": 0.0, "P": 0.0}, "threshold_shift_V": -0.321, "largest_force_left_eV_per_angstrom": 0.227, "dopants": {"Gd": {"effective_coordination_number": 5.14, "oxygen_bond_angstrom": 2.273, "share_of_its_oxygens_on_Si": 0.43, "share_of_its_oxygens_on_Hf": 0.33}, "P": {"effective_coordination_number": 3.91, "oxygen_bond_angstrom": 1.535, "share_of_its_oxygens_on_Si": 0.25, "share_of_its_oxygens_on_Hf": 0.44}}, "Si_O_Si_bridges": 42, "oxygens_on_one_Si": 12, "O_O_bonds": 0}, "structure_from_the_learned_potentials": {"cell_angstrom": [10.5, 10.5, 30.0], "elements": "O O Si O Si O O O O O Si Si O O O O O O O Si O O Si O O O O O Si O O O O Si O Si O Si O O Si O O O Si O O O Si O Si Si Si Si Si O O O O O O O O O Si Si Si Si O Si O Si Hf O O O Hf Hf O O O O O O Hf Hf O O O O O O O O O O O O O O O Hf Hf O O Hf Hf O O Hf Hf O O O Hf O O Hf Hf Hf O Hf O O O O O Hf O O Hf Hf O Hf O O O O Hf Hf O O Hf Hf Gd O O P O Gd P O O O O O O O O P O O O O Gd Gd O P", "tags": "000100110111100000111011001101010000010101100100101111111100111110000000112212212121222121111221222222112111122221221122112121122211211112121112111111111111111111111111", "positions_angstrom": [[3.497, 2.172, 6.34], [4.709, 10.22, 8.667], [0.591, 2.062, 8.702], [7.399, 2.532, 9.044], [2.102, 1.363, 6.35], [1.678, 7.81, 5.242], [0.83, 1.912, 10.271], [3.224, 2.846, 10.758], [9.574, 1.588, 8.358], [8.253, 0.658, 10.715], [7.105, 3.943, 9.693], [9.681, 4.947, 11.396], [5.728, 3.776, 10.582], [1.025, 2.388, 5.685], [9.637, 4.157, 6.433], [4.038, 8.484, 5.894], [7.383, 0.137, 8.309], [5.687, 0.768, 6.5], [5.03, 6.577, 10.611], [4.38, 3.401, 9.722], [10.044, 6.366, 10.632], [10.448, 8.305, 8.975], [4.778, 10.129, 10.297], [8.471, 4.387, 10.392], [1.365, 6.654, 7.623], [8.922, 6.267, 8.054], [0.674, 4.212, 11.321], [3.434, 10.041, 11.16], [2.509, 8.99, 6.0], [9.219, 10.158, 15.583], [2.26, 10.498, 5.475], [5.569, 0.879, 11.102], [4.19, 7.248, 8.271], [8.236, 1.189, 9.177], [9.948, 6.637, 5.707], [6.011, 10.142, 7.641], [7.526, 5.428, 6.013], [3.788, 6.43, 9.558], [5.747, 3.474, 6.415], [6.99, 9.987, 12.848], [4.978, 2.168, 6.955], [8.297, 8.128, 14.254], [2.386, 7.34, 9.874], [4.911, 2.234, 8.598], [9.001, 5.64, 6.562], [7.766, 7.384, 10.044], [5.216, 6.1, 6.375], [1.629, 1.094, 7.899], [1.588, 2.877, 11.337], [0.963, 3.523, 8.062], [6.92, 8.555, 13.601], [9.275, 7.109, 9.409], [6.36, 7.521, 10.882], [2.775, 0.009, 15.356], [9.666, 8.836, 14.781], [3.68, 4.828, 9.232], [3.744, 9.396, 16.14], [1.875, 2.208, 12.74], [6.573, 4.87, 8.468], [2.074, 9.091, 7.553], [7.181, 2.094, 12.719], [5.881, 8.98, 10.485], [1.352, 0.266, 15.948], [3.653, 7.502, 14.442], [7.082, 0.787, 11.867], [6.244, 4.941, 6.861], [4.938, 7.596, 6.903], [1.471, 7.997, 8.548], [6.199, 8.6, 7.175], [1.042, 6.544, 6.024], [1.518, 5.007, 5.74], [0.704, 3.779, 6.46], [9.995, 4.379, 20.495], [1.749, 3.318, 19.743], [6.415, 6.579, 22.943], [9.915, 4.056, 22.753], [8.286, 1.178, 19.317], [8.164, 5.464, 23.235], [8.16, 9.343, 24.688], [6.416, 0.02, 19.025], [6.414, 4.055, 22.751], [9.738, 2.37, 20.231], [2.914, 6.579, 22.944], [6.826, 7.436, 19.639], [4.664, 5.465, 23.235], [1.163, 0.216, 23.22], [8.167, 6.904, 24.755], [8.17, 10.23, 20.994], [9.913, 1.336, 22.935], [2.958, 0.516, 19.234], [8.116, 4.891, 21.039], [1.125, 0.119, 21.098], [4.751, 5.513, 21.142], [4.662, 9.344, 24.692], [4.664, 6.904, 24.758], [1.156, 5.368, 21.174], [6.411, 9.307, 22.739], [4.662, 4.09, 24.704], [9.914, 6.582, 22.933], [4.662, 1.648, 24.749], [9.914, 9.31, 22.737], [6.415, 8.054, 24.325], [4.89, 6.602, 18.662], [4.754, 0.067, 21.077], [2.914, 9.305, 22.738], [10.053, 1.294, 16.322], [1.077, 1.494, 19.381], [3.19, 5.594, 18.911], [4.382, 3.042, 20.36], [1.163, 5.464, 23.233], [9.914, 8.052, 24.32], [1.165, 4.09, 24.706], [1.163, 1.648, 24.751], [4.875, 1.936, 17.361], [2.914, 8.053, 24.326], [2.913, 1.331, 22.933], [10.104, 0.151, 18.923], [4.88, 1.422, 19.309], [9.914, 2.798, 24.333], [6.414, 2.797, 24.331], [8.308, 6.262, 17.98], [10.089, 9.097, 20.363], [8.162, 4.09, 24.707], [9.383, 2.844, 15.33], [2.912, 4.055, 22.75], [1.367, 8.302, 20.019], [6.767, 2.35, 19.946], [4.662, 0.215, 23.219], [1.159, 6.903, 24.755], [6.413, 1.332, 22.937], [6.296, 9.261, 20.552], [2.975, 4.566, 20.652], [8.163, 1.648, 24.753], [2.863, 9.419, 20.559], [4.457, 8.256, 19.909], [1.895, 6.491, 16.55], [10.192, 4.65, 18.584], [1.162, 9.343, 24.691], [8.882, 4.293, 16.94], [8.164, 0.218, 23.22], [8.716, 8.722, 18.713], [2.848, 10.052, 13.801], [6.268, 4.195, 20.549], [2.914, 2.797, 24.329], [1.73, 4.462, 17.526], [0.2, 9.056, 13.571], [8.574, 2.175, 17.625], [0.744, 6.487, 15.561], [10.302, 7.712, 15.838], [3.739, 1.221, 12.69], [8.326, 7.278, 19.063], [3.378, 3.615, 16.318], [0.875, 2.273, 17.549], [6.548, 7.42, 12.491], [7.483, 4.824, 15.834], [9.29, 7.085, 20.283], [5.534, 2.962, 15.063], [5.796, 8.679, 14.818], [5.98, 5.005, 18.786], [4.437, 2.584, 16.008], [9.044, 4.901, 12.831], [1.142, 6.504, 14.094], [4.884, 7.308, 16.741], [10.487, 5.168, 15.944], [1.991, 8.198, 12.981], [7.732, 3.687, 14.059], [3.711, 1.379, 15.185], [4.484, 8.145, 15.511]]}, "structure_after_r2SCAN": {"cell_angstrom": [10.5, 10.5, 30.0], "elements": "O O Si O Si O O O O O Si Si O O O O O O O Si O O Si O O O O O Si O O O O Si O Si O Si O O Si O O O Si O O O Si O Si Si Si Si Si O O O O O O O O O Si Si Si Si O Si O Si Hf O O O Hf Hf O O O O O O Hf Hf O O O O O O O O O O O O O O O Hf Hf O O Hf Hf O O Hf Hf O O O Hf O O Hf Hf Hf O Hf O O O O O Hf O O Hf Hf O Hf O O O O Hf Hf O O Hf Hf Gd O O P O Gd P O O O O O O O O P O O O O Gd Gd O P", "tags": "000100110111100000111011001101010000010101100100101111111100111110000000112212212121222121111221222222112111122221221122112121122211211112121112111111111111111111111111", "positions_angstrom": [[3.497, 2.172, 6.34], [4.709, 10.22, 8.667], [0.591, 2.062, 8.702], [7.406, 2.537, 9.115], [2.102, 1.363, 6.35], [1.678, 7.81, 5.242], [0.867, 1.884, 10.268], [3.246, 2.864, 10.71], [9.574, 1.588, 8.358], [8.344, 0.595, 10.676], [7.12, 3.97, 9.721], [9.76, 4.992, 11.338], [5.725, 3.819, 10.584], [1.025, 2.388, 5.685], [9.637, 4.157, 6.433], [4.038, 8.484, 5.894], [7.383, 0.137, 8.309], [5.687, 0.768, 6.5], [5.054, 6.682, 10.655], [4.398, 3.436, 9.696], [10.118, 6.368, 10.544], [10.448, 8.305, 8.975], [4.852, 10.206, 10.293], [8.48, 4.445, 10.404], [1.365, 6.654, 7.623], [8.922, 6.267, 8.054], [0.702, 4.188, 11.253], [3.55, 10.134, 11.216], [2.509, 8.99, 6.0], [9.731, 10.512, 15.234], [2.26, 10.498, 5.475], [5.672, 0.983, 11.005], [4.19, 7.248, 8.271], [8.236, 1.189, 9.177], [9.948, 6.637, 5.707], [6.011, 10.142, 7.641], [7.526, 5.428, 6.013], [3.815, 6.48, 9.59], [5.747, 3.474, 6.415], [6.981, 10.182, 12.836], [4.978, 2.168, 6.955], [8.754, 8.497, 13.84], [2.414, 7.396, 9.882], [4.911, 2.234, 8.598], [9.001, 5.64, 6.562], [7.8, 7.421, 10.021], [5.216, 6.1, 6.375], [1.629, 1.094, 7.899], [1.628, 2.864, 11.315], [0.963, 3.523, 8.062], [7.227, 8.733, 13.509], [9.296, 7.126, 9.385], [6.427, 7.599, 10.888], [3.229, 0.19, 15.409], [10.122, 9.176, 14.413], [3.713, 4.881, 9.256], [4.303, 9.643, 16.119], [1.994, 2.276, 12.742], [6.573, 4.87, 8.468], [2.074, 9.091, 7.553], [7.362, 2.272, 12.494], [5.948, 9.056, 10.484], [1.808, 0.344, 16.033], [4.155, 7.796, 14.368], [7.176, 0.898, 11.783], [6.244, 4.941, 6.861], [4.938, 7.596, 6.903], [1.471, 7.997, 8.548], [6.199, 8.6, 7.175], [1.042, 6.544, 6.024], [1.518, 5.007, 5.74], [0.704, 3.779, 6.46], [10.657, 4.7, 20.27], [2.309, 3.67, 19.543], [7.072, 6.985, 22.668], [10.572, 4.462, 22.479], [8.914, 1.537, 19.162], [8.821, 5.87, 22.961], [8.817, 9.749, 24.414], [7.049, 0.389, 18.806], [7.071, 4.46, 22.477], [10.371, 2.704, 20.013], [3.571, 6.984, 22.67], [7.481, 7.854, 19.357], [5.32, 5.87, 22.96], [1.82, 0.622, 22.946], [8.824, 7.31, 24.481], [8.83, 10.569, 20.739], [10.57, 1.741, 22.66], [3.611, 0.923, 18.99], [8.777, 5.256, 20.785], [1.771, 0.508, 20.827], [5.387, 5.908, 20.851], [5.318, 9.75, 24.418], [5.321, 7.309, 24.484], [1.804, 5.74, 20.915], [7.068, 9.713, 22.465], [5.319, 4.496, 24.43], [10.571, 6.987, 22.659], [5.319, 2.054, 24.475], [10.571, 9.716, 22.463], [7.072, 8.459, 24.051], [5.502, 6.903, 18.614], [5.398, 0.468, 20.826], [3.571, 9.71, 22.464], [10.571, 1.525, 16.204], [1.709, 1.855, 19.089], [3.784, 5.915, 18.688], [5.022, 3.41, 20.121], [1.82, 5.87, 22.959], [10.571, 8.458, 24.046], [1.822, 4.496, 24.431], [1.82, 2.053, 24.477], [5.509, 2.312, 17.148], [3.571, 8.459, 24.051], [3.57, 1.737, 22.659], [10.716, 0.537, 18.642], [5.536, 1.791, 19.09], [10.571, 3.203, 24.058], [7.07, 3.202, 24.057], [8.95, 6.634, 17.703], [10.734, 9.454, 20.057], [8.819, 4.496, 24.433], [9.919, 3.078, 15.189], [3.569, 4.46, 22.475], [2.025, 8.715, 19.732], [7.398, 2.708, 19.743], [5.319, 0.621, 22.945], [1.816, 7.309, 24.481], [7.07, 1.737, 22.662], [6.925, 9.628, 20.309], [3.6, 4.885, 20.397], [8.82, 2.054, 24.479], [3.499, 9.83, 20.303], [5.103, 8.635, 19.76], [2.274, 6.913, 16.301], [10.72, 4.936, 18.361], [1.819, 9.748, 24.417], [9.436, 4.552, 16.722], [8.82, 0.624, 22.945], [9.396, 9.088, 18.393], [3.3, 10.305, 13.84], [6.93, 4.544, 20.325], [3.57, 3.203, 24.055], [2.255, 4.893, 17.282], [0.678, 9.369, 13.229], [9.147, 2.468, 17.454], [1.164, 6.823, 15.267], [10.692, 8.023, 15.475], [4.006, 1.539, 12.723], [8.972, 7.661, 18.765], [3.956, 3.992, 16.177], [1.47, 2.623, 17.276], [6.718, 7.57, 12.483], [7.833, 4.843, 15.826], [9.918, 7.491, 20.007], [5.81, 3.083, 14.687], [6.363, 8.765, 14.907], [6.667, 5.363, 18.594], [4.878, 2.86, 15.846], [9.189, 5.062, 12.796], [1.62, 6.787, 13.828], [5.293, 7.5, 16.71], [10.936, 5.501, 15.672], [2.537, 8.527, 12.735], [8.057, 3.697, 14.014], [3.991, 1.662, 15.261], [4.967, 8.354, 15.483]]}, "run_times": ["melt and quench of 2 cells with the learned potential PET-MAD, 64 runs (168 atoms): 2,026 to 5,715 s each on 4 vCPUs (AMD EPYC, Intel Xeon).", "r²SCAN relaxation in VASP, 127 runs (168 atoms): 1,042 to 12,945 s each on 16 vCPUs (AMD EPYC, Intel Xeon).", "HSE06 single point in VASP, 4 runs (168 atoms): 2,112 to 3,821 s each on 16 vCPUs (AMD EPYC)."]}